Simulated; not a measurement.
{"material": "amorphous SnO₂ on monolayer MoS₂", "family": "amorphous insulators on monolayer channels", "design": {"channel": "MoS2", "host": "Sn", "guest": "Sn", "share": 0.3, "nitrogen": 0}, "what": "band alignment of amorphous SnO₂ and monolayer MoS₂, as the mean of 16 stacks", "method": "A stack is periodic, with one perfect trigonal prismatic sheet of 12 formula units between the two faces of a film of the insulator. The film was melted and quenched alone by the learned potential PET-MAD, with every mass set to 25 u, and four hydrogens on each face, which extra anions balance (two H₂O in an oxide). Restraints kept it within 21 Å, the anions apart, and each hydrogen on an anion near its face. That potential, with D3's dispersion, laid the sheet on the film and set the stack's height. Then r²SCAN+rVV10 relaxed its atoms for up to about eight steps at Γ, and r²SCAN at one other k-point lined up the sheet and the film's middle by the potentials at their atoms. The insulator's edges are medians over 6 cells of the glass alone, which PET-MAD quenched and r²SCAN relaxed. They are from PBE0 with 1/ε∞ of exact exchange, in one snapshot of PET-MAD's zero-point and 300 K vibrations. The sheet is cut from the 2H crystal, as r²SCAN+rVV10 relaxes that. Its edges are the free sheet's in HSE06, each moved as spin–orbit coupling moves r²SCAN's. The code is our DFT code, but for the crystal, the spin–orbit shifts and the glass's ε∞, which are VASP's. The optical permittivity is from r²SCAN in VASP.", "check_against_measurements": {"summary": "This method failed its check, against 20 barriers for holes by photoemission on MoS₂ and WS₂ of one or more layers. A change of insulator was 1.31 eV off (root mean square), where 0.5 was allowed and predicting no change gives 1.28. The values were 1.0 eV off, and the worst, one each of TiO₂ and ZnO, 2.5 eV. Three changes of channel on silica were 0.95 eV off, against 0.57. Six conduction edges by internal photoemission were from 0.4 eV too low to 1.4 eV too high. These figures are from before hydrogen was tethered to the anions in the melt. The channel's gap, which the barrier for electrons subtracts, is unchecked, as are the density, the permittivity and the bonds.", "properties": {}}, "caveats": ["The barriers rest on the dipoles of the film's faces, which the potential and the assumed amount of hydrogen set, and the standard errors leave that out. The potential feels no long-range field, and nothing keeps a film unpolarised. So a stack's barriers are for the film's middle, between faces whose own can differ by 2 eV. An insulator that is grown on a sheet may meet it quite differently, and its screening of the sheet's gap isn't included.", "A stack has a gap if r²SCAN gives it over 0.3 eV at its one k-point. The others are averaged in, and the mean is unsound if they are the majority.", "By our own rule, a cell is partly crystallised if its cations' strongest Bragg peak is over half a perfect crystal's. Glassy ones have 0.15 to 0.4 of it, and some lie between.", "The hybrid's gaps of these glasses can miss those of real films by about 2 eV either way. Silica's is 9.9 eV against a measured 8.9 (Afanas'ev and Stesmans, 2000).", "The quick quench leaves defects in some films, such as molecules of water, or silicon with under four anions."], "percent_of_stacks_with_a_gap": 81.25, "channel_gap_ev": 2.088, "values": {"electron_barrier_ev": -1.781, "hole_barrier_ev": 2.582, "insulator_gap_ev": 2.889, "density_g_cm3": 6.07, "optical_permittivity": 4.115}, "standard_errors_of_sampling": {"electron_barrier_ev": 0.069, "hole_barrier_ev": 0.078, "insulator_gap_ev": 0.05, "density_g_cm3": 0.059, "optical_permittivity": 0.047}, "standard_deviation_between_stacks_ev": 0.245, "with_the_glass_edges_from": {"r2scan": {"electron_barrier_ev": -2.227, "hole_barrier_ev": 1.504}, "hse06": {"electron_barrier_ev": -2.028, "hole_barrier_ev": 2.32}, "dielectric_dependent_pbe0_at_rest": {"electron_barrier_ev": -1.729, "hole_barrier_ev": 2.716}}, "partly_crystallised_but_counted_with_the_rest": {"stacks": "0 of 16", "cells_of_the_glass": "0 of 6"}, "estimate_for_four_sheets": {"how": "No such stack was calculated. Four free sheets' edges are placed by the potentials at their outermost sheet's atoms, in the monolayer's line-up. They are from a 6×6 k-mesh, which can widen the gap by about 0.1 eV.", "electron_barrier_ev": -1.773, "hole_barrier_ev": 3.122, "channel_gap_ev": 1.541}, "definitions": "The barrier for holes is the channel's valence edge less the insulator's, and that for electrons is the insulator's conduction edge less the channel's. By our own rule, the glass's valence edge passes over one filled level for every 20 anions, which in oxides usually puts it 0.2 to 0.7 eV under the highest, and with nitrogen can put it further. Its conduction edge passes over up to as many empty levels that are spread over fewer than ten atoms.", "run_times": ["r²SCAN and HSE06 on the channel in our DFT code, 2 runs (3 to 12 atoms): 8 to 30 s each on 16 vCPUs (AMD EPYC, Intel Xeon).", "melt, quench and vibrations of the glass with PET-MAD, 6 runs (111 atoms): 838 to 2,584 s each on 4 vCPUs (AMD EPYC, Intel Xeon).", "r²SCAN relaxation of the glass in our DFT code, 6 runs (111 atoms): 96 to 337 s each on 16 vCPUs (AMD EPYC).", "levels of the glass in our DFT code, once with HSE06 and twice with dielectric-dependent PBE0, 6 runs (111 atoms): 281 to 1,157 s each on 16 vCPUs (AMD EPYC, Intel Xeon).", "melt and quench of the film with PET-MAD, 16 runs (132 atoms): 1,699 to 2,839 s each on 4 vCPUs (AMD EPYC).", "relaxation of the sheet on the film with PET-MAD and D3, 16 runs (168 atoms): 515 to 699 s each on 4 vCPUs (AMD EPYC).", "r²SCAN+rVV10 relaxation of the stack in our DFT code, 16 runs (168 atoms): 71 to 121 s each on 16 vCPUs (AMD EPYC, Intel Xeon)."]}